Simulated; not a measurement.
{"formula": "NbRuPt2", "space_group": "P4/mmm", "property": "Mössbauer parameters", "of": {"nucleus": "99Ru"}, "method": {"name": "r²SCAN", "program": "dft", "known_error": "In our tests its isomer shifts missed 11 measured ones by 0.06 mm/s on average, of a range of 1.9."}, "notes": ["The parameters are for atoms at rest. Velocities are for the γ ray of 89.4 keV. The coupling is eQVzz, for the excited level's tabulated quadrupole moment Q of +231 mb (Stone, IAEA, INDC(NDS)-0833, 2021).", "The isomer shift is against Ru metal, from the density at the nucleus by a straight line that is fitted to the measured shifts of 11 sites. Four of those are complex ions, which we calculated in salts of our own choice. We haven't compared this nucleus's calculated couplings with measured ones.", "Spin–orbit coupling is left out, which can move the gradients at and beside Pt. In our tests it moved some heavy elements' by next to nothing, and Bi's in Bi₂Se₃ by over half."], "structure": {"cell": {"a": 3.864, "c": 4.056}, "sites": [["Nb", "1a", 0, 0, 0], ["Ru", "1c", 0.5, 0.5, 0], ["Pt", "2e", 0, 0.5, 0.5]], "relaxed_in": "r²SCAN", "starting_structure": "a calculated one from the Alexandria database"}, "values": {"sites": {"Ru": {"isomer_shift_mm_per_s": -0.27, "quadrupole_coupling_mm_per_s": -0.19, "Vzz_1e21_V_per_m2": -2.41, "asymmetry": 0, "Vzz_axis": "along c"}}}, "ground_state": {"method": "r²SCAN", "program": "dft", "energy_above_hull_meV_per_atom": 18, "magnetic_order": "none"}, "notes_on_the_results": {"notes": ["By Löwdin's projections, Ru's d orbitals hold 7.36 electrons, and dxy + dx²−y² − (dxz + dyz)/2 − dz² is +0.07, with z along the axis of Vzz. These counts move charge from anions to cations, so they compare only between sites with like neighbours, and to about 0.03 electron. A positive imbalance makes Vzz more positive, but uneven p orbitals, which aren't counted, often outweigh it."]}, "run_times": {"this_property": ["r²SCAN single point with electric field gradients (4 atoms, 16,758 k-points): 16 s on 16 vCPUs (AMD EPYC).", "r²SCAN single point with electric field gradients (4 atoms, 6,300 k-points): 24 s on 4 vCPUs (AMD EPYC).", "r²SCAN single point (4 atoms, 3,528 k-points): 23 s on 4 vCPUs (AMD EPYC).", "Together these used 7.4 vCPU-minutes."]}}